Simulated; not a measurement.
{"formula": "CsAs2Se3", "space_group": "Pnma", "property": "point defect", "of": {"defect": "interstitial H"}, "method": {"name": "HSE06 supercell at one k-point, with the atoms held where r²SCAN+rVV10 left them after a search in PBEsol, and corrected for its size", "program": "VASP 6.6.1, with our DFT code for the band gap and the permittivities, and pydefect 0.10.1 for the correction", "known_error": "Hydrogen's levels were 0.09 eV from measured ones on average in eight semiconductors."}, "notes": ["Charges from +1 to −1 were calculated, in a supercell of 96 atoms whose images lie 14.9 Å apart. There, at one mean-value k-point, away from Γ, VASP relaxed 13 defect structures with PBEsol, and then, with r²SCAN+rVV10, the best at each charge that the defect held. A relaxation stops, often at its first step in the second functional, once it is predicted to gain under 4 meV more in the first or 8 meV in the second, and that gain is counted. One that runs out of steps may have up to 50 meV left. The size correction (after Kumagai and Oba) uses a static permittivity of 10.2 to 16.5 by axis.", "Only its likeliest places were calculated, so a lower one may have been missed. Only the nearest neighbours are listed, so longer bonds may be left out.", "The remaining notes are on the crystal's structure and ground state.", "The gap in r²SCAN+rVV10 is typically 20 to 30% too narrow, by our tests."], "values": {"host_band_gap_eV": 2.08, "stable_charges": [1, -1], "transition_levels": [{"charges": "+1/-1", "above_valence_band_eV": 1.05, "below_conduction_band_eV": 1.03}]}, "structure": {"cell": {"a": 14.734, "b": 7.474, "c": 13.357}, "sites": [["Cs", "4c", 0.0808, 0.25, 0.0964], ["Cs", "4c", 0.4061, 0.25, 0.0886], ["As", "4c", 0.2896, 0.25, 0.434], ["As", "4c", 0.4852, 0.25, 0.7785], ["As", "8d", 0.2439, 0.5812, 0.2275], ["Se", "4c", 0.0945, 0.25, 0.5936], ["Se", "4c", 0.3918, 0.25, 0.57], ["Se", "8d", 0.1151, 0.5117, 0.3372], ["Se", "8d", 0.1396, 0.0085, 0.8545]], "relaxed_in": "r²SCAN+rVV10", "starting_structure": "a calculated one from the Materials Project"}, "ground_state": {"method": "r²SCAN+rVV10", "program": "our DFT code", "energy_above_hull_meV_per_atom": 0, "magnetic_order": "none"}, "notes_on_the_results": {"notes": ["VASP then ran HSE06 on four of the defect's structures and on the perfect cell, with the atoms held. Those are the states that were stable in r²SCAN or might become so, and the hybrid hasn't tested any other charge. The valence-band top is the perfect cell's highest level, moved by r²SCAN's step from its k-point to the true top, and the gap of 2.1 eV is HSE06's by our DFT code.", "As the Fermi level rises through the gap, the defect's charge goes from +1 to −1. (+1/−1) lies 1.05 eV above the valence-band top and 1.03 eV below the conduction-band bottom. It takes more than one electron at once (negative U), and there the charge 0 lies 0.49 eV higher.", "Counting from the valence-band top, the study from r²SCAN+rVV10's energies, in the same gap, has (+1/−1) at 0.92 eV.", "At a charge of +1, it has 1 Se at 1.49 Å. At a charge of −1, it has 1 As at 1.53 Å, and one As atom has moved 0.8 Å towards it."]}, "run_times": {"this_property": ["Our DFT code, r²SCAN single point, 2 runs (48 atoms): 22 s (12 k-points) and 33 s (45 k-points) on 16 vCPUs (AMD EPYC).", "Our DFT code, r²SCAN single point with band energies, 3 runs (48 atoms): from 36 s (16 k-points, bands at 4 k-points) to 1.9 min (12 k-points, bands at 57 k-points) on 16 vCPUs (AMD EPYC), summing to 4.0 min.", "Our DFT code, HSE06 single point with band energies (48 atoms, 4 k-points, bands at 3 k-points): 1.9 h on 32 vCPUs (AMD EPYC).", "Our DFT code, r²SCAN DFPT Γ-point phonons, permittivity and Born charges with their ground state (48 atoms, 12 k-points, further k-points of its own for the field's response): 8.6 min on 16 vCPUs (AMD EPYC).", "pydefect, finite-size charge corrections, 40 runs: 2 to 4 s each on 4 vCPUs, summing to 97 s.", "Its runs, timed or not, include those on the perfect crystal, and the semilocal search for the defect's structures."]}}